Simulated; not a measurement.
{"what": "Modifying a surface, as before an etch: added HCl, on a rearranged form of hydroxylated hexagonal La₂O₃(0001), with OH", "coverage": "2 HCl molecules in the cell, which is 1.7 per nm², or 2/9 for each (1×1) cell of the unreconstructed face", "series": "The coverage changes, through 1, 2, 4, 6 and 8 in the cell.", "method": "Plane-wave PAW DFT in our DFT code, with a smooth cutoff centred on 570 eV, a Γ-centred 2×2 mesh, a dipole correction, and Gaussian smearing of 0.02 eV, extrapolated to zero. Slabs and gases were relaxed in r²SCAN+rVV10. RPBE, rev-vdW-DF2 and HSE06 are single points on the r²SCAN+rVV10 structures and lattice, and of those only rev-vdW-DF2 has dispersion. The cell keeps the untreated lattice, so a modified layer can be strained. Energies have no zero-point, thermal or spin–orbit terms, and none is a barrier. Each slab's energy had a search for lower electronic states, spin-polarised ones included (a lighter one in HSE06). Each gas is the lowest of a few shapes, in each functional's own lowest spin, which needn't be the measured ground state.", "starting_surface": "La₃₆H₁₂O₆₀, over 120.3 Å². The slab was cut from the bulk crystal, with 2 layers of five planes, of which the lowest is held. Water was split on it, at places that were sought with the learned potential PET-MAD and ranked in r²SCAN+rVV10. Its top layer is an oxyhydroxide, with one OH in twelve buried. Its back is bare and relaxed. The ending has many forms. This is the lowest that a search found in this cell, and an adsorbate may bring about a lower one. All that, and any count in its name, describes the surface as it was first made. A further search with nothing added, on learned potentials and then in DFT, found a rearranged form, which is the start here. Its energy against the first, in eV a cell, is -0.18 in r²SCAN+rVV10, +0.01 in RPBE and -0.14 in rev-vdW-DF2. Back bonds broken: none. New ones: none. A real surface needn't have this form.", "search": "Basin hopping with short anneals, on the learned potentials PET-MAD-XS and PET-MAD-S (1.6), which have no spin, tried 4,607 structures, with the added atoms on the surface, in its bonds and beneath it. From the lowest, 200 more were tried on another learned potential. The lowest from a search that began on the surface as it was first made was a start and a candidate too. The lowest structures at a neighbouring coverage (after a further search) and with other added elements were also tried here, first on a learned potential. The surface's own atoms could move, but none was added or lost. A structure didn't count if a molecule had come off (but for a hydride that hydrogen bonds hold), if two like added atoms had bonded, if one lay among the held atoms, or if it stood over 6 Å above the starting top. DFT calculated 22 of them and relaxed 19, with PET-MAD-S choosing the optimiser's steps. The lowest in this cell needn't be the real surface's form, nor one that it can reach.", "known_errors": "This surface's values haven't been checked against measurements. On elemental metals, r²SCAN+rVV10 overbound 14 measured adatoms by a mean 12% of their bonds (0.41 eV), and RPBE erred by 5%. Against nine measured enthalpies of reactions among main-group gases, the bare electronic energies were off by a mean 2% (0.16 eV) in r²SCAN+rVV10, 8% in RPBE, 5% in rev-vdW-DF2 and 2% in HSE06. Against four of tungsten's fluorides, which also lack spin–orbit coupling, r²SCAN+rVV10 overbound by a mean 7% (0.9 eV). Removal energies haven't been checked against measurements, and aren't etch rates. They can jump by several eV between coverages, with how well the hole heals. Of about 1,600 whose remaining atoms another calculation also reached, a fifth were over 10% lower with the rest in its lowest known form. RPBE's removal energies can be far below the others'. In one test each on Si, TiN and HfO₂, relaxing the slabs in RPBE at its own volume raised them by 1, 5 and 19% (up to 0.65 eV), which closed under a fifth of that difference. A second search, twice as hard and from another seed, ended over 0.05 eV a cell above or below the first in 3 of 78 plain overlayers, and in 33 of 76 rebuilt layers. Those 33 differed by a median 3% of the mean reaction energy (0.04 eV), and four by over 10%. On the same structures and one k-point, VASP differed from our DFT code by a mean 0.7% in both 173 reaction energies (0.01 eV) and 100 removal energies (0.03 eV). Lower structures can still have been missed. A rebuilt layer's shift of levels depends on the structure that its search ended in, which all the methods share. In 76 such layers a second search moved it by a mean 22% (0.24 eV) in r²SCAN+rVV10, and by up to 2 eV, with a change of sign. It moved 78 plain overlayers' shifts by a mean 4%, and seven of those by 0.05 to 0.5 eV.", "lowest_structure_in_r²SCAN+rVV10": "Back bonds broken in the cell: 6 (1 of them to the starting surface's bridging OH, NHₓ or F). Added atoms that lie beneath a neighbour, other than H on N, O or a halogen: 0. Still whole: 0 of the 2 HCl. New bonds among the surface's own atoms: 7 La–O.", "reaction_energies_eV (negative is downhill)": [{"reaction": "HCl(g) → HCl(surface, split or whole)", "mean_from_the_starting_surface": {"r²SCAN+rVV10": -2.37, "RPBE": -1.63, "rev-vdW-DF2": -2.13, "HSE06": -2.1}, "methods_on_its_sign": "they agree", "mean_from_1_to_2_in_the_cell": {"r²SCAN+rVV10": -2.26, "RPBE": -1.54, "rev-vdW-DF2": -2.02, "HSE06": -1.91}}], "taking_off_an_atom": {"about": "The energy to take one atom of the surface into the gas, alone or with ligands from within 5 Å. PET-MAD-S ranked up to 12 unlike atoms that have enough within that reach, mostly with only their own and the nearest others, and DFT relaxed what the easiest of those left behind. That had no further search, so each value is an upper bound on its reaction's energy in this cell. A lone atom was taken from a modified site. Bonds and moves are net changes, since a like atom can drop into the hole. Only these products were tried.", "from_this_surface": [{"leaves_as": "H₂O(g)", "its_unpaired_electrons_in_r²SCAN+rVV10": 0, "energy_eV": {"r²SCAN+rVV10": 1.75, "RPBE": 0.91, "rev-vdW-DF2": 1.55, "HSE06": 1.34}, "methods_on_the_sign": "they agree", "bonds_cut": {"La–O": 4, "La–H": 3, "O–H": 1}, "net_bonds_gained_by_the_rest": {"La–O": 1, "La–Cl": -1}, "its_ligands": "It had 1 of its 2 ligands, and took 1 from other atoms.", "atoms_tried": 12, "largest_move_of_the_rest_Å": 0.84}]}, "the_modified_layer": {"about": "All in r²SCAN+rVV10, as means over each group. For the surface's own atoms, two numbers are the values before and after the modification. Bonds are judged by distance. A back bond joins two of the starting surface's atoms, other than H and terminal groups, and counts as broken once it's 25% longer or another atom has gone into it. ICOHP (more negative for a stronger covalent bond, and not a bond energy) and the bond order ICOBI come from our DFT code's own, still provisional projection, and compare only between bonds of the same elements. Bader's charges are left out where their basins are in doubt. Löwdin's depend on the projection, and show only trends. An H on an anion can lie near enough to La to count as bonded to it, here and in the removals, which is only a contact.", "added_atoms": [{"atoms": "2 Cl, bonded to 2 La", "height_over_those_Å": 2.25, "Bader_charge_e": -0.8, "Löwdin_charge_e": -0.49, "Cl–La": {"length_Å": 3.066, "range_Å": [2.89, 3.28], "ICOHP_eV": -2.17, "ICOBI": 0.35}}, {"atoms": "1 H, bonded to 1 La and 1 O", "height_over_those_Å": 1.27, "Bader_charge_e": 0.58, "Löwdin_charge_e": 0.34, "H–La": {"length_Å": 2.594, "ICOHP_eV": -0.29, "ICOBI": 0.02}, "H–O": {"length_Å": 0.995, "ICOHP_eV": -9.27, "ICOBI": 0.69}}, {"atoms": "1 H, bonded to 1 O", "height_over_those_Å": 0.55, "Bader_charge_e": 0.57, "Löwdin_charge_e": 0.35, "H–O": {"length_Å": 0.979, "ICOHP_eV": -9.71, "ICOBI": 0.72}}], "lowest_and_highest_added_atom_over_the_starting_top_Å": [-3.64, 0.41], "mean_distance_to_the_nearest_like_added_atom_Å": {"H": 3.43, "Cl": 6.52}, "the_surface's_atoms": [{"atoms": "4 La, bonded to 1 Cl of the added atoms", "rise_Å": 0.43, "Bader_charge_e": [2.12, 2.16], "change_of_Löwdin_charge_e": 0.03, "back_bonds_an_atom": {"before": 6.5, "kept": 5.8, "broken": 0.8, "new": {"O": 0.2}}, "kept_back_bonds": {"to": "O", "length_Å": [2.497, 2.505], "ICOHP_eV": [-3.19, -3.15], "ICOBI": [0.445, 0.444]}}, {"atoms": "1 La, bonded to 1 H of the added atoms", "rise_Å": 0.01, "Bader_charge_e": [2.09, 2.13], "change_of_Löwdin_charge_e": 0.07, "back_bonds_an_atom": {"before": 6.0, "kept": 6.0, "new": {"O": 2.0}}, "kept_back_bonds": {"to": "O", "length_Å": [2.467, 2.554], "ICOHP_eV": [-3.46, -2.86], "ICOBI": [0.484, 0.404]}}, {"atoms": "2 O, bonded to 1 H of the added atoms", "rise_Å": -0.6, "Bader_charge_e": [-1.38, -1.36], "change_of_Löwdin_charge_e": -0.03, "back_bonds_an_atom": {"before": 4.5, "kept": 3.0, "broken": 1.5, "new": {"La": 0.5}}, "kept_back_bonds": {"to": "La", "length_Å": [2.553, 2.59], "ICOHP_eV": [-2.99, -2.34], "ICOBI": [0.426, 0.305]}}], "broken_back_bonds_in_the_cell": 6}, "levels_eV": {"about": "The edges are the highest filled and lowest empty levels on the mesh, from the vacuum over the top face. The whole slab's are often states of its untreated back, so the upper half's take only levels with a third or more of their weight above about the starting slab's middle, and can jump by 1 eV or more as a level crosses that share. They are a thin slab's, which may be surface states, and aren't the bulk's ionisation energy or electron affinity.", "edges": {"r²SCAN+rVV10": {"before": {"whole_slab": [-4.64, -0.8], "upper_half": [-4.64, -0.8]}, "after": {"whole_slab": [-5.7, -1.49], "upper_half": [-5.7, -1.49]}}, "HSE06": {"before": {"whole_slab": [-5.26, -0.8], "upper_half": [-5.26, -0.8]}, "after": {"whole_slab": [-6.34, -1.27], "upper_half": [-6.34, -1.27]}}}, "rise_of_the_vacuum_level_over_the_held_atoms'_potential": {"r²SCAN+rVV10": 1.06, "RPBE": 1.06, "rev-vdW-DF2": 1.03, "HSE06": 1.06}}, "other_structures": {"others_that_r²SCAN+rVV10_relaxed_to_within_0.01_to_0.2_eV_a_cell": 6, "some_with_other_sites_or_bonds (which needn't be the next lowest)": [{"r²SCAN+rVV10_energy_above_this_one_eV_a_cell": 0.05, "added_atoms": "2 H bonded to 1 La and 1 O; 1 Cl bonded to 1 La; 1 Cl bonded to 3 La. Broken bonds of the surface's own: 6. New ones: 8."}, {"r²SCAN+rVV10_energy_above_this_one_eV_a_cell": 0.14, "added_atoms": "2 Cl bonded to 2 La; 2 H bonded to 1 O. Broken bonds of the surface's own: 0. New ones: 5."}]}, "structure": {"about": "Relaxed in r²SCAN+rVV10, in Cartesian Å, and without its 45 deepest atoms.", "cell": [[11.786, 0.0, 0.0], [-5.893, 10.207, 0.0], [0.0, 0.0, 32.0]], "added": ["Cl 6.08 4.49 14.69", "Cl -0.14 0.79 14.41", "H 1.96 3.91 10.64", "H -0.32 6.48 10.64"], "others": ["H 1.57 2.97 14.58", "H 9.30 3.74 14.53", "H -1.77 10.03 14.15", "H 3.95 7.41 14.13", "H 7.60 6.49 14.12", "H 1.43 9.74 14.08", "O 1.78 3.44 13.77", "H 7.00 2.69 13.71", "H -0.10 7.93 13.65", "O -2.13 3.77 13.64", "H -4.32 9.26 13.50", "O -1.25 9.61 13.45", "O 3.91 7.02 13.24", "O 7.85 6.73 13.22", "O 1.85 9.79 13.22", "O 0.05 7.24 12.99", "O 7.30 2.39 12.83", "La 3.86 4.53 12.72", "La -0.07 4.72 12.69", "O -4.19 9.34 12.55", "La 9.53 1.24 12.50", "O 3.89 2.31 12.09", "La 1.73 1.49 12.00", "La 7.91 4.64 11.98", "La -2.22 7.96 11.85", "La 5.71 0.87 11.79", "La 5.81 7.70 11.73", "La 2.16 7.93 11.66", "O 1.95 5.31 11.58", "O -0.28 2.61 11.57", "O 4.22 9.51 11.45", "O 5.70 5.25 11.40", "O -1.74 5.63 11.27", "H -1.67 3.04 10.85", "H 5.51 10.15 10.69", "H 5.71 3.71 10.68", "O 9.15 2.93 10.60", "O -1.85 9.85 10.35", "O 1.48 10.08 10.31", "O -4.07 7.16 10.31", "O 0.42 0.09 10.12", "O 5.97 2.94 10.12", "O 0.19 7.11 10.09", "O 3.90 7.06 10.06", "O 2.03 3.17 9.97", "La 2.01 5.70 8.77", "La 5.84 5.74 8.77", "La -2.00 5.69 8.73", "La 0.05 2.25 8.73", "La 3.91 9.06 8.71", "La 7.80 2.17 8.68", "La 3.93 2.27 8.68", "La -3.89 9.06 8.68", "La -0.02 9.08 8.65", "O 7.84 4.54 8.17", "O -0.04 4.55 8.16", "O 3.96 4.54 8.08", "O 9.84 1.15 8.08", "O 5.89 7.96 8.03", "O 1.98 7.93 8.01", "O -1.98 7.86 8.00", "O 1.98 1.14 8.00", "O 5.84 1.12 7.95"]}, "run_times": ["r²SCAN+rVV10 relaxation of the starting surface in our DFT code, with other functionals' single points, 2 runs (108 atoms): 783 to 1,994 s each on 16 vCPUs (AMD EPYC, Intel Xeon).", "r²SCAN+rVV10 relaxations of a gas in our DFT code, with other functionals' single points, 2 runs (2 to 3 atoms): 291 to 800 s each on 8 vCPUs (AMD EPYC).", "relaxations with the treatment undone, on the learned potential PET-MAD-S (1.6): 30 s on 16 vCPUs (Intel Xeon 6975P-C).", "HSE06 single points in our DFT code, from r²SCAN+rVV10's states, 2 runs (108 to 109 atoms): 1,208 to 3,182 s each on 32 vCPUs (AMD EPYC 9755, Intel Xeon).", "basin hopping on the learned potentials PET-MAD-XS and PET-MAD-S (1.6), 5 runs (112 atoms): 950 to 1,756 s each on 16 vCPUs (AMD EPYC, Intel Xeon).", "random changes to structures, with no calculation: 8 s on 4 vCPUs (AMD EPYC).", "relaxations with a learned potential, and not DFT, 5 runs (112 atoms): 1 to 34 s each on one shared H100.", "r²SCAN+rVV10 relaxations of a coverage's candidates in our DFT code, with other functionals' single points (112 atoms): 7,021 s on 16 vCPUs (AMD EPYC).", "r²SCAN+rVV10 relaxations of the surfaces that products leave behind, in our DFT code, with other functionals' single points (109 atoms): 2,912 s on 16 vCPUs (Intel Xeon)."]}